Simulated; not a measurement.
{"conductor": "MoP (WC type)", "space_group": "P-6m2 (187)", "shape": "a free-standing (0001) film with both faces ending in Mo", "atoms_in_the_bare_cut's_repeat": "Mo16P15", "nominal_thickness_nm_at_r²SCAN's_lattice": 4.93, "series": ["The (0001) films of MoP (WC type) with both faces ending in Mo"], "about": "The ballistic conductance counts the channels that are open along the current, with the atoms at rest. It's the most that this perfect periodic structure could pass, with ideal contacts, and isn't a resistivity: a real line conducts far less once it's longer than a mean free path, and roughness can scatter its surface's states most.", "method": "Plane-wave PAW DFT in VASP, in r²SCAN, PBEsol, RPBE and PBEsol+SOC, at 450 eV, with the datasets P and Mo_pv, about 15 Å of vacuum and no dipole correction. The structure is r²SCAN's, and in PBEsol and RPBE it's scaled evenly to that method's own bulk volume, without being relaxed again. PBEsol+SOC adds spin–orbit coupling to PBEsol's converged potential, without further self-consistency. The self-consistent run, which gives the work function, has a Gaussian smearing of 0.06 eV, and k-points that span 60 Å or more. In its fixed potential we took the bands and their slopes at 80 k-points in r²SCAN. Our own script then continued each level linearly across its cell of that mesh, found the chemical potential at 300 K, and averaged the number of open channels over the electrons' energies. The bulk's values are calculated likewise, along the same direction. The nominal thickness is that of a layer that holds the conductor's atoms at the bulk's mean volume for an atom. The excess energy is at 0 K, over as much of the bulk crystal as its atoms make, with the rest as Mo metal. That is a lower bound, as the conductor may form a richer compound before it can stand beside that element. 1 fΩ m² is 10⁻¹⁵ Ω m², and one quantum is 77.5 µS.", "structure_found_by": "It's a flat cut through the crystal. It keeps r²SCAN's bulk lattice along its plane, in the shortest repeat. PBEsol relaxed all its atoms, both as cut and from a shaken start with no symmetry. The shaken one ended no lower, to within 9 meV, so r²SCAN then relaxed the other. Longer repeats and other packings weren't searched, so it needn't be the lowest form, and a real film might reconstruct or break up. r²SCAN's relaxation has 0.1 eV of smearing, and k-points that span 40 Å or more. With those it also tried a start with parallel moments and one with mixed signs. No moment of 0.1 μB stayed that lowers the cell by 3 meV, so the final runs start with no spin.", "tests": "Our sums gave free electrons' exact conductance within 1% in one, two and three dimensions, but they can miscount at a node or a small gap, usually upwards, unless the mesh there is very fine. Several metals' bulk conductances are within about 1% of those that a second code, our DFT code, gave by another method, and CoSi's and CuAl2's within 3%. A finer mesh moved most tested bulks' by at most about 1%. In seven films, of Cu, Ru, Mo, NiAl, MoP, CoSi and NbAs, a cutoff of 600 eV, 5 Å more vacuum, denser k-points or a finer mesh for the bands moved r²SCAN's conductance by at most 1.1%, its excess energy by 0.4% and its work function by 0.03 eV (0.7%). ", "lab_check": "The conductance hasn't been checked against measurements. The work functions missed our check, on 24 clean faces of ten elements, in films of 1.5 nm or more, against Derry, Kern and Worth's recommended values (as arXiv:1902.07811 quotes them). On average r²SCAN's were 0.28 eV (5.9%) off, PBEsol's 0.20 eV (4.2%) and RPBE's 0.41 eV (8.7%), mostly too low, where our mark was 5%. Their changes between faces were 38 to 43% off, against a mark of 35%, though about 89% had the right sign.", "results": {"r²SCAN": {"ballistic_conductance_along": {"[11-20]": {"in_quanta_of_2e2_over_h_per_nm_of_width": 36.4, "per_area_of_the_cross_section_per_fOhm_m2": 0.572, "the_bulk's_per_fOhm_m2": 0.6, "over_the_bulk's": 0.954, "quanta_with_the_chemical_potential_shifted_by_eV": {"-0.2": 35.7, "-0.1": 36.9, "+0.1": 34.7, "+0.2": 34.3}, "conductivity_over_the_bulk's_if_all_states_had_one_lifetime": 0.779}, "[1-100]": {"in_quanta_of_2e2_over_h_per_nm_of_width": 36.6, "per_area_of_the_cross_section_per_fOhm_m2": 0.575, "the_bulk's_per_fOhm_m2": 0.593, "over_the_bulk's": 0.969, "quanta_with_the_chemical_potential_shifted_by_eV": {"-0.2": 36.1, "-0.1": 37.1, "+0.1": 34.8, "+0.2": 34.4}, "conductivity_over_the_bulk's_if_all_states_had_one_lifetime": 0.779}}, "density_of_states_at_the_chemical_potential_per_eV_and_atom_of_the_conductor": 0.43, "the_bulk's_density_of_states": 0.369, "work_function_eV": 4.13, "excess_energy_eV_per_atom": 0.122, "excess_energy_per_nominal_surface_J_m2": 3.33}, "PBEsol": {"lengths_scaled_by": 0.993, "ballistic_conductance_along": {"[11-20]": {"in_quanta_of_2e2_over_h_per_nm_of_width": 38.6, "per_area_of_the_cross_section_per_fOhm_m2": 0.611, "the_bulk's_per_fOhm_m2": 0.628, "over_the_bulk's": 0.973, "quanta_with_the_chemical_potential_shifted_by_eV": {"-0.2": 37.9, "-0.1": 38.7, "+0.1": 36.6, "+0.2": 35.9}, "conductivity_over_the_bulk's_if_all_states_had_one_lifetime": 0.778}, "[1-100]": {"in_quanta_of_2e2_over_h_per_nm_of_width": 38.7, "per_area_of_the_cross_section_per_fOhm_m2": 0.612, "the_bulk's_per_fOhm_m2": 0.62, "over_the_bulk's": 0.987, "quanta_with_the_chemical_potential_shifted_by_eV": {"-0.2": 38.3, "-0.1": 38.8, "+0.1": 36.7, "+0.2": 35.8}, "conductivity_over_the_bulk's_if_all_states_had_one_lifetime": 0.778}}, "density_of_states_at_the_chemical_potential_per_eV_and_atom_of_the_conductor": 0.465, "the_bulk's_density_of_states": 0.384, "work_function_eV": 4.17, "excess_energy_eV_per_atom": 0.126, "excess_energy_per_nominal_surface_J_m2": 3.49}, "RPBE": {"lengths_scaled_by": 1.0061, "ballistic_conductance_along": {"[11-20]": {"in_quanta_of_2e2_over_h_per_nm_of_width": 37.5, "per_area_of_the_cross_section_per_fOhm_m2": 0.585, "the_bulk's_per_fOhm_m2": 0.604, "over_the_bulk's": 0.969, "quanta_with_the_chemical_potential_shifted_by_eV": {"-0.2": 37.0, "-0.1": 37.7, "+0.1": 35.6, "+0.2": 35.2}, "conductivity_over_the_bulk's_if_all_states_had_one_lifetime": 0.785}, "[1-100]": {"in_quanta_of_2e2_over_h_per_nm_of_width": 37.6, "per_area_of_the_cross_section_per_fOhm_m2": 0.587, "the_bulk's_per_fOhm_m2": 0.597, "over_the_bulk's": 0.983, "quanta_with_the_chemical_potential_shifted_by_eV": {"-0.2": 37.5, "-0.1": 37.9, "+0.1": 35.7, "+0.2": 35.1}, "conductivity_over_the_bulk's_if_all_states_had_one_lifetime": 0.785}}, "density_of_states_at_the_chemical_potential_per_eV_and_atom_of_the_conductor": 0.484, "the_bulk's_density_of_states": 0.408, "work_function_eV": 3.92, "excess_energy_eV_per_atom": 0.108, "excess_energy_per_nominal_surface_J_m2": 2.93}, "PBEsol+SOC": {"lengths_scaled_by": 0.993, "ballistic_conductance_along": {"[11-20]": {"in_quanta_of_2e2_over_h_per_nm_of_width": 38.1, "per_area_of_the_cross_section_per_fOhm_m2": 0.603, "the_bulk's_per_fOhm_m2": 0.627, "over_the_bulk's": 0.961, "quanta_with_the_chemical_potential_shifted_by_eV": {"-0.2": 37.9, "-0.1": 38.6, "+0.1": 36.4, "+0.2": 35.8}, "conductivity_over_the_bulk's_if_all_states_had_one_lifetime": 0.768}, "[1-100]": {"in_quanta_of_2e2_over_h_per_nm_of_width": 38.1, "per_area_of_the_cross_section_per_fOhm_m2": 0.602, "the_bulk's_per_fOhm_m2": 0.619, "over_the_bulk's": 0.973, "quanta_with_the_chemical_potential_shifted_by_eV": {"-0.2": 38.2, "-0.1": 38.6, "+0.1": 36.5, "+0.2": 35.6}, "conductivity_over_the_bulk's_if_all_states_had_one_lifetime": 0.768}}, "density_of_states_at_the_chemical_potential_per_eV_and_atom_of_the_conductor": 0.461, "the_bulk's_density_of_states": 0.385}}, "agreement_on_the_conductance_per_area": {"[11-20]": {"range_across_methods_as_percent_of_their_mean": 7, "it_is": "within 3% of the bulk's in at least one method"}, "[1-100]": {"range_across_methods_as_percent_of_their_mean": 6, "it_is": "within 3% of the bulk's in at least one method"}}, "inside_the_film": {"about": "In r²SCAN. The shares of the conductance along [11-20] weigh each state by its projections on the atoms' spheres, which favour d orbitals.", "layers": 31, "spacings_of_the_top_layers_in_the_bulk_and_here_A": [[1.59, 1.393], [1.59, 1.685], [1.59, 1.574]], "percent_of_the_conductance_by_layer_from_the_top": [["Mo", 6.9], ["P", 0.2], ["Mo", 7.7], ["P", 0.4], ["Mo", 5.7], ["P", 0.4], ["Mo", 5.4], ["P", 0.4], ["Mo", 5.3], ["P", 0.3], ["Mo", 5.4], ["P", 0.3], ["Mo", 5.5], ["P", 0.3], ["Mo", 5.6], ["P", 0.3], ["Mo", 5.6], ["P", 0.3], ["Mo", 5.5], ["P", 0.3], ["Mo", 5.4], ["P", 0.3], ["Mo", 5.3], ["P", 0.4], ["Mo", 5.4], ["P", 0.4], ["Mo", 5.7], ["P", 0.4], ["Mo", 7.7], ["P", 0.2], ["Mo", 6.9]], "surface_states": {"about": "States with over three quarters of their weight within 5 Å of the outermost atoms. We haven't tested which of them are topological.", "percent_of_the_conductance": 9, "percent_of_the_atoms_that_lie_there": 26}}, "structure_in_r²SCAN": {"repeat_A": [[3.2359, 0.0, 0.0], [1.618, 2.8024, 0.0]], "currents'_directions": {"[11-20]": [1.0, 0.0, 0.0], "[1-100]": [0.0, -1.0, 0.0]}, "atoms_A": [["Mo", 0.0, 0.0, 7.603], ["P", 1.618, 0.934, 8.996], ["Mo", 0.0, 0.0, 10.681], ["P", 1.618, 0.934, 12.255], ["Mo", 0.0, 0.0, 13.868], ["P", 1.618, 0.934, 15.459], ["Mo", 0.0, 0.0, 17.051], ["P", 1.618, 0.934, 18.643], ["Mo", 0.0, 0.0, 20.23], ["P", 1.618, 0.934, 21.819], ["Mo", 0.0, 0.0, 23.406], ["P", 1.618, 0.934, 24.992], ["Mo", 0.0, 0.0, 26.582], ["P", 1.618, 0.934, 28.169], ["Mo", 0.0, 0.0, 29.761], ["P", 1.618, 0.934, 31.35], ["Mo", 0.0, 0.0, 32.939], ["P", 1.618, 0.934, 34.531], ["Mo", 0.0, 0.0, 36.118], ["P", 1.618, 0.934, 37.708], ["Mo", 0.0, 0.0, 39.294], ["P", 1.618, 0.934, 40.881], ["Mo", 0.0, 0.0, 42.47], ["P", 1.618, 0.934, 44.057], ["Mo", 0.0, 0.0, 45.649], ["P", 1.618, 0.934, 47.241], ["Mo", 0.0, 0.0, 48.832], ["P", 1.618, 0.934, 50.445], ["Mo", 0.0, 0.0, 52.019], ["P", 1.618, 0.934, 53.704], ["Mo", 0.0, 0.0, 55.097]]}, "run_times": ["r²SCAN relaxation of a bulk crystal, in VASP, 4 runs (1 to 2 atoms): 13 to 80 s each on 16 vCPUs (AMD EPYC).", "r²SCAN bands of a bulk crystal, in VASP (2 atoms): 307 s on 16 vCPUs (AMD EPYC).", "PBEsol relaxation of a bulk crystal, in VASP, 4 runs (1 to 2 atoms): 6 to 25 s each on 16 vCPUs (AMD EPYC).", "PBEsol bands of a bulk crystal, in VASP (2 atoms): 85 s on 16 vCPUs (Intel Xeon).", "RPBE relaxation of a bulk crystal, in VASP, 4 runs (1 to 2 atoms): 9 to 28 s each on 16 vCPUs (AMD EPYC).", "RPBE bands of a bulk crystal, in VASP (2 atoms): 112 s on 16 vCPUs (AMD EPYC).", "PBEsol bands with spin–orbit coupling of a bulk crystal, in VASP (2 atoms): 344 s on 16 vCPUs (AMD EPYC).", "PBEsol relaxation of a film, in VASP, 2 runs (31 atoms): 1,662 to 6,597 s each on 32 vCPUs (AMD EPYC).", "r²SCAN relaxation of a film, in VASP (31 atoms): 6,034 s on 32 vCPUs (AMD EPYC).", "r²SCAN single point of a film, in VASP, 2 runs (31 atoms): 6,191 to 7,572 s each on 32 vCPUs (AMD EPYC).", "r²SCAN bands of a film, in VASP (31 atoms): 5,208 s on 32 vCPUs (AMD EPYC).", "r²SCAN single point of a bulk crystal, in VASP, 2 runs (1 to 2 atoms): 17 to 59 s each on 16 vCPUs (AMD EPYC, Intel Xeon).", "PBEsol bands of a film, in VASP (31 atoms): 1,612 s on 32 vCPUs (AMD EPYC).", "PBEsol single point of a bulk crystal, in VASP, 2 runs (1 to 2 atoms): 12 to 16 s each on 16 vCPUs (AMD EPYC, Intel Xeon).", "RPBE bands of a film, in VASP (31 atoms): 1,155 s on 32 vCPUs (AMD EPYC).", "RPBE single point of a bulk crystal, in VASP, 2 runs (1 to 2 atoms): 9 to 16 s each on 16 vCPUs (AMD EPYC).", "PBEsol bands with spin–orbit coupling of a film, in VASP (31 atoms): 4,691 s on 32 vCPUs (Intel Xeon)."]}